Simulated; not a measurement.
{"fragment": "Mo(CH3)Cp2Cl", "formula": "MoC11H13Cl", "abbreviations": {"Cp": "cyclopentadienyl, C5H5"}, "face": "Mo(110)", "about": "Part of a network of reactions for the thermal atomic layer deposition of Mo on itself. The slab was cut from the crystal at rev-vdW-DF2's lattice (a = 3.149 Å), and is 6.7 Å thick, with its lowest 50% of atoms held. In rev-vdW-DF2's tests of this slab with Cl, CO and an adatom, a finer k-mesh than the energies' moved an energy of adsorption by up to 0.03 eV (1.5%), a wider cell (where the site was the same) by 0.02 eV (0.8%), and more held layers by 0.02 eV (0.9%), where the percentages are of those energies' mean size. ", "method": "Plane-wave PAW DFT. rev-vdW-DF2 made the structures and vibrations, from starts that learned potentials proposed, and r²SCAN+rVV10, optB88-vdW and RPBE are single points on those structures. optB88-vdW is close kin to rev-vdW-DF2, so their agreement shows little, and RPBE has no dispersion, so it binds large fragments too weakly. A star marks what is adsorbed. Each fragment is alone in its cell on a clean face, where a film that grows is crowded and rough. Energies are electronic, with no zero-point energy unless they say so. The slab is Mo100, with its lowest 50 atoms held, in a cell of 1.75 nm² by 25 Å, with a dipole correction. Its k-mesh is 2×2 shifted for structures and 3×3 for energies, which are extrapolated from a Gaussian smearing of 0.2 eV. Each energy had a search for lower electronic states. rev-vdW-DF2's also tested for a magnet, and the other methods have spin only where it found one. Free molecules and solids were relaxed in rev-vdW-DF2 too, in cells and meshes of their own, and each method has one cutoff for them and the slab. Atoms count as bonded within 1.22 times the sum of their covalent radii plus 0.1 Å, and hollows of different stacking aren't told apart. Wavenumbers are with the slab held still, so by the reduced mass the stretch of a bond to one of its atoms is too low, by up to about half where that atom is much the lighter.", "search": "The learned potential PET-MAD relaxed 112 starts, which were made by docking it at random sites. It then tried 96 changes to the lowest. Another learned potential relaxed 144 more starts. DFT relaxed 6 of the proposed structures. Its state came from none of those searches' starts, but from a second search or a saddle's descent.", "known_errors": ["Against 9 binding energies of H, O and small molecules on Ru, Rh and Ir, derived from measurements, the mean absolute error was 0.33 eV (29% of the mean size) in rev-vdW-DF2, 0.49 (43%) in r²SCAN+rVV10, 0.33 (29%) in optB88-vdW and 0.29 (25%) in RPBE. In rev-vdW-DF2, all of them were too strong. RPBE's error is mostly that of NH₃ and two alkanes, which it binds too weakly or not at all. In rev-vdW-DF2, 7 differences between them of over 0.2 eV (0.61 on average) were 25% off, and 100% had the right sign. So rev-vdW-DF2 missed our pass mark (0.2 eV and 25%, with differences under 50% off and 85% right in sign). Trends between faces are barely tested. No measured case had a halogen, a precursor or a large ligand, or was on Mo or a compound.", "In all 26 whole reactions that were checked against tabulated enthalpies (of metal halides, carbonyls and RuO₄), all four methods put the way from the gaseous precursor to the film too far uphill, by a mean 1.6 to 1.9 eV a molecule (47% to 57% of the mean size). Their spread doesn't show this error, and how it's shared among the steps is unknown.", "A random 75 early fragments were searched again, about three times as hard and from another seed. In rev-vdW-DF2 that found a state over 0.1 eV lower (3% of a mean formation energy) in 6 of them, by at most 0.8 eV. The larger ones among them had had about 50 to 65 starts on PET-MAD, where later ones have 112."], "first_starts_that_became_something_else_on_PET-MAD": {"Mo(CH3)Cp2* + Cl*": 25, "Mo(cyclo[CCHCHCHCH])(CH3)(Cp)* + Cl* + H*": 9, "MoCp2* + CH3* + Cl*": 4, "Mo(CH3)(Cp)* + (Cp)* + Cl*": 3, "others": 19}, "formation_energy_eV": {"reaction": "Mo(solid) + 11 CH4(g) + HCl(g) → Mo(CH3)Cp2Cl* + 16 H2(g)", "rev-vdW-DF2": 6.54, "r²SCAN+rVV10": 7.48, "optB88-vdW": 6.79, "RPBE": 11.49, "range": "4.95 eV, 61% of their mean size (0.94 eV without RPBE)", "signs": "agree"}, "in_rev-vdW-DF2": {"bonded": "Mo to 4 Mo; C to 1 Mo (×5); H to 1 Mo; C to 3 Mo; C to 2 Mo (×5); Cl to 2 Mo", "bonds_to_the_slab_Å": {"Mo1–Mo(s)": [2.48, 2.57, 2.87, 2.92], "C2–Mo(s)": [2.43], "H3–Mo(s)": [2.15], "C6–Mo(s)": [2.42, 2.69, 2.7], "C8–Mo(s)": [2.16], "C10–Mo(s)": [2.38, 2.39], "C12–Mo(s)": [2.53, 2.6], "C14–Mo(s)": [2.17], "C16–Mo(s)": [2.44, 2.56], "C18–Mo(s)": [2.16], "C20–Mo(s)": [2.32, 2.5], "C22–Mo(s)": [2.44, 2.67], "C24–Mo(s)": [2.19], "Cl26–Mo(s)": [2.62, 2.65]}, "own_bonds_Å": {"Mo1–C2": 2.19, "Mo1–C8": 2.48, "C6–C8": 1.5, "C8–C10": 1.51, "C10–C12": 1.51, "C6–C14": 1.46, "C12–C14": 1.47, "Mo1–C18": 2.46, "C16–C18": 1.49, "C18–C20": 1.5, "C20–C22": 1.5, "C16–C24": 1.46, "C22–C24": 1.48, "Mo1–Cl26": 2.68}, "bader_charge_e": -2.81, "bader_charges_e": {"Mo1": 0.66, "C2": -0.45, "C6": -0.26, "C8": -0.31, "C10": -0.3, "C12": -0.28, "C14": -0.2, "C16": -0.24, "C18": -0.31, "C20": -0.28, "C22": -0.28, "C24": -0.2, "Cl26": -0.63}, "work_function_eV": {"clean": 4.84, "with_it": 3.94}, "d_band_centre_of_the_bonded_atoms_when_clean_eV": -0.2, "largest_move_of_a_slab_atom_Å": 0.17, "wavenumbers_cm-1": "67 83 94 104 123 142 157 167 180 200 204 208 229 241 245 249 259 274 287 398 403 447 534 545 558 582 621 651 666 675 676 686 699 706 750 758 784 810 857 861 869 871 879 896 920 922 960 967 976 990 999 1007 1118 1132 1174 1185 1195 1197 1225 1252 1254 1264 1271 1275 1381 2462 2576 2589 2904 2929 2962 2984 2995 2998 3032 3056 3072 3082", "poses_and_their_eV_above_it_on_the_structures_mesh": [["Mo to 4 Mo; C to 1 Mo (×5); H to 1 Mo; C to 3 Mo; C to 2 Mo (×5); Cl to 2 Mo", 0.0], ["Mo to 3 Mo; C to 3 Mo; H to 1 Mo (×2); C to 1 Mo (×5); C to 2 Mo (×4); Cl to 1 Mo", 0.83], ["Mo to 3 Mo; C to 3 Mo (×2); H to 1 Mo (×2); C to 1 Mo (×4); C to 2 Mo (×3); Cl to 1 Mo", 1.02], ["Mo to 4 Mo; C to 2 Mo (×5); H to 1 Mo; C to 1 Mo (×6); Cl to 1 Mo", 1.03]], "structure_Å": "Mo1 0.00 0.00 2.01; C2 -0.96 -1.89 2.56; H3 -1.43 -2.69 1.90; H4 -0.22 -2.45 3.15; H5 -1.80 -1.60 3.23; C6 3.45 -0.62 2.06; H7 3.60 0.42 2.42; C8 2.12 -1.26 2.28; H9 1.57 -0.95 3.22; C10 2.38 -2.74 2.08; H11 1.75 -3.44 2.63; C12 3.88 -2.94 2.06; H13 4.33 -3.79 2.58; C14 4.50 -1.62 2.22; H15 5.42 -1.46 2.79; C16 -3.47 0.49 2.11; H17 -3.63 -0.53 2.47; C18 -2.16 1.16 2.31; H19 -1.57 0.89 3.25; C20 -2.44 2.61 2.09; H21 -1.80 3.34 2.60; C22 -3.93 2.82 2.06; H23 -4.36 3.65 2.64; C24 -4.55 1.48 2.18; H25 -5.45 1.32 2.78; Cl26 0.86 2.53 2.23; Mo(s) -1.91 1.10 0.17; Mo(s) -0.98 -1.50 0.16; Mo(s) 0.88 1.15 0.00; Mo(s) 1.73 -1.47 0.17; Mo(s) 3.62 1.10 -0.01; Mo(s) 4.53 -1.42 0.06; Mo(s) 2.70 -3.97 0.07; Mo(s) -4.63 1.06 0.03; Mo(s) -2.82 3.64 0.05; Mo(s) -5.48 3.71 0.07; Mo(s) -0.04 3.72 0.04"}, "doubts": ["Some of these results are doubtful; see the notes after them."], "notes_on_the_results": {"doubts": ["It has a ring that lies on the slab, and holds its Mo by only one carbon, so it's well on the way to splitting.", "In DFT 2 of its 6 starts didn't stay whole, and the lowest of those became MoCp2Cl* + CH3*, so this minimum may be a high and short-lived one, whose energy is no guide to how strongly the face binds it."]}, "run_times": ["a search for a fragment's poses with the learned potential PET-MAD (126 atoms): 1,187 s on 16 vCPUs (AMD EPYC).", "relaxations with a learned potential, and not DFT (126 atoms): 49 s on one shared H100.", "rev-vdW-DF2 relaxation of a slab, 7 runs (100 to 126 atoms): 112 to 1,647 s each on 16 vCPUs (AMD EPYC, Intel Xeon).", "rev-vdW-DF2 single point on a slab, with a search for lower electronic states, 3 runs (100 to 126 atoms): 64 to 732 s each on 16 vCPUs (AMD EPYC).", "r²SCAN+rVV10 single point on a slab, with a search for lower electronic states, 2 runs (100 to 126 atoms): 253 to 336 s each on 16 vCPUs (AMD EPYC).", "optB88-vdW single point on a slab, with a search for lower electronic states, 2 runs (100 to 126 atoms): 78 to 247 s each on 16 vCPUs (AMD EPYC, Intel Xeon).", "RPBE single point on a slab, with a search for lower electronic states, 2 runs (100 to 126 atoms): 63 to 431 s each on 16 vCPUs (AMD EPYC, Intel Xeon).", "rev-vdW-DF2 force constants of an adsorbate by finite differences in the DFT code, 5 runs (126 atoms): 959 to 6,668 s each on 16 vCPUs (AMD EPYC, Intel Xeon)."]}